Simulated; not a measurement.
{"formula": "YAlO3", "space_group": "P6_3/mmc", "property": "the band gap as a Kohn–Sham gap plus an explicit derivative discontinuity", "method": {"name": "the GLLB-SC potential, starting from the crystal as relaxed in r²SCAN", "program": "GPAW 26.7.0", "run_in": "GLLB-SC", "in_general": "Kuisma and colleagues' potential (2010) models exact exchange, and jumps when an electron is added. It runs self-consistently on the ground state's structure, in any antiferromagnetic order, without spin–orbit coupling. Against measured gaps (Tran and Blaha's list, 2017), at measured cells, ours err by 0.35 eV without bias for 29 common s–p semiconductors. They average 0.8 eV too high for 19 wide-gap insulators, and 0.9 too low for four copper(I) compounds. GPAW gives the levels and the discontinuity, and our own scripts find the band edges. Any check in JDFTx uses pseudopotentials from an atomic solver of our own, since it can't read GPAW's files.", "caveats": ["This hexagonal YAlO₃ follows an early report. A later study finds that compound to hold carbonate."]}, "values": {"band_gap_in_GLLB-SC_in_eV": 6.97, "excess_of_the_least_direct_gap_over_the_band_gap_in_GLLB-SC_in_eV": 0.26}, "structure": {"cell": {"a": 3.456, "c": 11.365}, "sites": [["Y", "2a", 0, 0, 0], ["Al", "2c", "1/3", "2/3", 0.25], ["O", "2b", 0, 0, 0.25], ["O", "4f", "1/3", "2/3", 0.0916]], "relaxed_in": "r²SCAN", "starting_structure": "a calculated one from the Materials Project"}, "notes_on_the_results": {"notes": ["Band gap in GLLB-SC, by GPAW, on the structure that r²SCAN gave: 6.97 eV, indirect, from K to Γ. The least direct gap is 7.24 eV, at Γ.", "The Kohn–Sham levels lie 5.01 eV apart, and the derivative discontinuity raises the empty ones by 1.96 eV.", "Band gap in r²SCAN itself, by our DFT code in the ground state: 4.37 eV, indirect, from K to Γ."]}, "run_times": {"this_calculation": ["GPAW, GLLB-SC ground state and band-edge search (10 atoms, 98 k-points): 58 s on 16 vCPUs (AMD EPYC)."]}}